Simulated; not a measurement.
{"formula": "CdBrCl", "space_group": "P3m1", "property": "spin–orbit splittings at the band edges", "method": {"name": "r²SCAN with spin–orbit coupling", "program": "dft", "known_error": "In our tests on 11 semiconductors with no atom heavier than tellurium, r²SCAN's split-off energies were typically 5% under the measured ones (in Carrier and Wei, arXiv:cond-mat/0403409), while its gaps are usually too narrow, and its spin splittings have had only one test against measurement (Sakano et al., arXiv:1205.3005)."}, "notes": ["The bands, and so the gap, were made self-consistent with spin–orbit coupling, with no atom moved.", "The remaining notes are on the crystal's structure and ground state.", "The gap of a halide in r²SCAN+rVV10 is typically 25 to 35% too narrow, by our tests."], "structure": {"cell": {"a": 3.908, "c": 6.05}, "sites": [["Cd", "1a", 0, 0, 0], ["Br", "1b", "1/3", "2/3", 0.2634], ["Cl", "1c", "2/3", "1/3", 0.7672]], "relaxed_in": "r²SCAN+rVV10", "starting_structure": "a calculated one from the Alexandria database"}, "values": {"r²SCAN_gap_without_the_coupling_eV": 3.58, "r²SCAN_gap_with_the_coupling_eV": 3.43, "valence_top_at": "A", "conduction_bottom_at": "Γ", "valence_spin_splitting_meV": 0, "valence_spin_splitting_coefficient_α_eV_Å": "under 0.05", "conduction_spin_splitting_meV": 0, "conduction_spin_splitting_coefficient_α_eV_Å": 0.14}, "ground_state": {"method": "r²SCAN+rVV10", "program": "dft", "energy_above_hull_meV_per_atom": 7, "magnetic_order": "none"}, "notes_on_the_results": {"notes": ["Without the coupling, neither edge is a threefold level that lies clear of the other bands, so no split-off energy is given.", "Spins at the valence edge: the band's two branches lie within 1 meV of each other. Near A they have no splitting that is linear in k, or one with a coefficient under 0.05 eV Å.", "Spins at the conduction edge: the band's two branches lie within 1 meV of each other. Near Γ they part by 2αk, with a linear coefficient α of 0.14 eV Å across [0 0 1] and next to nothing along it. The spins circle round the point at right angles to k, in Rashba's pattern. Their component along any one axis makes up at most 50% of their squared length, with each direction of k weighted by its splitting squared. Rashba's pattern makes up 100% of the spins' squared length, with the same weights."]}, "run_times": {"this_property": ["r²SCAN single point, 2 runs (3 atoms): 6 s (144 k-points) and 8 s (576 k-points) on 4 vCPUs (Intel Xeon).", "r²SCAN single point with band energies, 2 runs (3 atoms, 144 k-points): 5 s (bands at 12 k-points) and 9 s (bands at 99 k-points) on 4 vCPUs (Intel Xeon).", "r²SCAN+SOC single point with band energies (3 atoms, 144 k-points, with a search for the band edges over many further k-points): 16 s on 4 vCPUs (Intel Xeon).", "Together these used 2.9 vCPU-minutes."]}}